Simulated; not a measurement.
{"formula": "RbYbInSe3", "space_group": "Cmcm", "property": "relaxed structure and formation energy", "method": {"name": "r²SCAN+rVV10", "program": "dft", "known_error": "On compounds with a large volume per atom in our tests, it missed measured formation enthalpies by 0.06 eV per atom and volumes by 1.7% on average. Its competing phases and elements may have used any of our builds. Put on one zero, their energies agreed within 0.13 meV per atom in nine of ten, but about one magnetic run in fifty ended in another state."}, "notes": ["A learned potential took the relaxation's first steps, and DFT finished it. No distortion of lower symmetry was looked for, except any that an order of spins or orbitals brings, so the crystal may be unstable against one.", "The values with spin–orbit coupling rest on a further run, with no atom moved and the spins started along c. All the others leave it out.", "The hull is built from a list of measured and predicted phases of these elements, in the same method. Most of those were relaxed by a learned potential and then loosely by DFT, which in a few left the potential's cell as it was.", "A label such as Se1 counts that element's sites, in the structure's order.", "The formation energy is relative to bcc Rb, fcc Yb, fcc In and trigonal Se.", "Our list of phases has no other structure of this formula, so none was compared.", "r²SCAN binds trivalent Yb too weakly, by about 0.6 eV for each Yb atom beyond its usual error, and divalent YbCl₂ by 0.4, in our tests against measurement."], "caution": "Some of these results are doubtful; see the notes after them.", "structure": {"cell": {"a": 4.312, "b": 15.208, "c": 11.165}, "sites": [["Rb", "4c", 0, 0.2538, 0.25], ["Yb", "4a", 0, 0, 0], ["In", "4c", 0, 0.5369, 0.25], ["Se", "4c", 0, 0.933, 0.25], ["Se", "8f", 0, 0.3735, 0.5566]], "relaxed_in": "r²SCAN+rVV10", "before_relaxation": {"source": "a calculated one from the Open Quantum Materials Database", "space_group": "Cmcm", "cell": {"a": 4.284, "b": 15.794, "c": 11.502}, "sites": [["Rb", "4c", 0, 0.2538, 0.25], ["Yb", "4a", 0, 0, 0], ["In", "4c", 0, 0.5403, 0.25], ["Se", "4c", 0, 0.9356, 0.25], ["Se", "8f", 0, 0.3759, 0.5607]]}}, "values": {"formation_energy_eV_per_atom": -1.452, "energy_above_hull_meV_per_atom": 65, "cohesive_energy_eV_per_atom": 3.76, "band_gap_eV": 0.0, "states_at_fermi_level_per_eV_per_atom": null, "unenhanced_sommerfeld_coefficient_mJ_per_K2_per_mol_of_atoms": null, "density_g_per_cm3": 5.54, "volume_Å3_per_atom": 30.5, "magnetic_order": "ferromagnetic", "kind_of_order_is_decided_in_this_method": false, "net_moment_μB_per_formula_unit": 0.12, "formation_energy_with_spin_orbit_eV_per_atom": -1.446, "band_gap_with_spin_orbit_eV": 0.0, "states_at_fermi_level_with_spin_orbit_per_eV_per_atom": null, "dimensions_of_bonding": 3, "is_polar": false, "nearest_neighbours_Å": {"In–Se": 2.55, "Yb–Se": 2.96, "Rb–Se": 3.47}, "neighbours": {"Rb": "8 Se (2 at 3.47, 4 at 3.61 and 2 at 3.88 Å)", "Yb": "6 Se (4 at 2.96 and 2 at 2.97 Å) [YbSe₆ octahedron, angles 86 to 94°]", "In": "4 Se (2 at 2.55 and 2 at 2.67 Å) [InSe₄ tetrahedron, angles 107 to 116°]", "Se1": "2 In at 2.67 Å (107° apart), 2 Yb at 2.97 Å and 2 Rb at 3.47 Å", "Se2": "1 In at 2.55 Å, 2 Yb at 2.96 Å and 3 Rb (2 at 3.61 and 1 at 3.88 Å)"}, "shortest_distances_of_other_pairs_Å": {"Yb–In": 3.57, "Rb–In": 3.94}, "lowest_mixture_of_other_formulas": [{"formula": "RbInSe2", "space_group": "C2/c", "share_of_atoms": 0.444, "formation_energy_eV_per_atom": -1.116, "structure_is_from": "the Materials Project"}, {"formula": "RbYb3Se4", "space_group": "P6_3/mmc", "share_of_atoms": 0.444, "formation_energy_eV_per_atom": -2.132, "structure_is_by_analogy": true}, {"formula": "InSe", "space_group": "R3m", "share_of_atoms": 0.111, "formation_energy_eV_per_atom": -0.654, "structure_is_from": "the Materials Project"}], "energy_above_that_mixture_meV_per_atom": 65}, "notes_on_the_results": {"notes": ["Through its 6 Se, Yb shares edges with 2 Yb and 4 In, and corners with 2 Yb (Yb–Se–Yb 140°). Through its 4 Se, In shares edges with 4 Yb, and corners with 2 In (In–Se–In 107°). That count leaves out Rb.", "The magnetic order is undecided, since no order with opposed spins was tried. DFT often gives a metal weak moments that the real one lacks, so this one's may not be real.", "It has no gap, as the valence and conduction bands overlap, by at least 0.26 eV. r²SCAN puts ytterbium's filled 4f states too high, which often closes a gap, and then makes its magnetic order unreliable. In that functional the crystal's electrons nearly fill whole bands, so the real one may well be a semiconductor.", "Its moment on Yb probably comes from its 4f states lying too high, since divalent Yb has none.", "No value is given for the states at the Fermi level or the Sommerfeld coefficient, since the states vary too steeply with energy there for an average to describe them."]}, "run_times": {"relaxation_and_ground_state": ["The learned potential PET-MAD, first guess at the structure, which DFT may not use (12 atoms): 20 s on 4 vCPUs (Intel Xeon).", "r²SCAN+rVV10 single point, 2 runs (12 atoms): 23 s (96 k-points, light settings) and 29 s (24 k-points, spin-polarised) on 4 vCPUs (Intel Xeon).", "r²SCAN+rVV10 single point, 4 runs (12 atoms): from 11 s (96 k-points, spin-polarised, light settings) to 16 s (288 k-points) on 16 vCPUs, summing to 55 s.", "r²SCAN+rVV10 relaxation (12 atoms, 120 k-points, spin-polarised, 7 steps): 46 s on 16 vCPUs (Intel Xeon).", "r²SCAN+rVV10 single point with band energies (12 atoms, 288 k-points, bands at 140 k-points, spin-polarised): 65 s on 16 vCPUs (Intel Xeon).", "r²SCAN+rVV10 single point with density of states (12 atoms, 81 k-points, 648-point k-mesh for the density of states, spin-polarised): 12 s on 16 vCPUs (AMD EPYC).", "r²SCAN+rVV10+SOC single point with density of states (12 atoms, 81 k-points, 648-point k-mesh for the density of states): 48 s on 16 vCPUs (AMD EPYC).", "Together these used 65 vCPU-minutes."]}}